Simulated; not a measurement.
{"formula": "C17H13IN2O2Pd", "space_group": "P-1", "property": "electric field gradients and quadrupole couplings", "method": {"name": "r²SCAN+rVV10", "program": "dft", "known_error": "In our tests on 74 crystals, 83 quadrupole couplings of various elements lay typically 10% from the measured ones, and within 25% four times in five, though small ones can be far off."}, "notes": ["The gradients are for atoms at rest. Vzz is the tensor's principal value of largest size. A coupling is the size of eQVzz/h, for the isotope's tabulated quadrupole moment Q (Stone, IAEA, INDC(NDS)-0833, 2021). A site's number counts its element's sites in the structure's order.", "Spin–orbit coupling is left out, which can move the gradients at and beside I. In our tests it moved some heavy elements' by next to nothing, and Bi's in Bi₂Se₃ by over half.", "Our tests had no ²H, and no ¹⁴N in a molecule. Where water or a CH₃, NH₃ or NH₄ group turns, a measured coupling is an average, and can be far smaller.", "The remaining notes are on the crystal's structure and ground state.", "In a crystal of molecules, the gap in r²SCAN+rVV10 was typically 35 to 45% narrower than by G₀W₀ in our tests."], "caution": "Some of these results are doubtful; see the notes after them.", "values": {"sites": {"N1": {"Vzz_1e21_V_per_m2": -4.96, "asymmetry": 0.04, "isotope": "14N", "quadrupole_coupling_size_MHz": 2.45, "highest_NQR_line_MHz": 1.86}, "N2": {"Vzz_1e21_V_per_m2": -6.39, "asymmetry": 0.06, "isotope": "14N", "quadrupole_coupling_size_MHz": 3.16, "highest_NQR_line_MHz": 2.42}, "H1": {"Vzz_1e21_V_per_m2": 2.73, "asymmetry": 0.07, "isotope": "2H", "quadrupole_coupling_size_MHz": 0.189, "highest_NQR_line_MHz": 0.145}, "H2": {"Vzz_1e21_V_per_m2": 2.81, "asymmetry": 0.05, "isotope": "2H", "quadrupole_coupling_size_MHz": 0.194, "highest_NQR_line_MHz": 0.148}, "H3": {"Vzz_1e21_V_per_m2": 2.86, "asymmetry": 0.06, "isotope": "2H", "quadrupole_coupling_size_MHz": 0.198, "highest_NQR_line_MHz": 0.151}, "H4": {"Vzz_1e21_V_per_m2": 2.81, "asymmetry": 0.06, "isotope": "2H", "quadrupole_coupling_size_MHz": 0.194, "highest_NQR_line_MHz": 0.149}, "H5": {"Vzz_1e21_V_per_m2": 2.85, "asymmetry": 0.08, "isotope": "2H", "quadrupole_coupling_size_MHz": 0.197, "highest_NQR_line_MHz": 0.152}, "H6": {"Vzz_1e21_V_per_m2": 2.76, "asymmetry": 0.08, "isotope": "2H", "quadrupole_coupling_size_MHz": 0.191, "highest_NQR_line_MHz": 0.147}, "H7": {"Vzz_1e21_V_per_m2": 2.87, "asymmetry": 0.08, "isotope": "2H", "quadrupole_coupling_size_MHz": 0.198, "highest_NQR_line_MHz": 0.153}, "H8": {"Vzz_1e21_V_per_m2": 2.86, "asymmetry": 0.06, "isotope": "2H", "quadrupole_coupling_size_MHz": 0.198, "highest_NQR_line_MHz": 0.151}, "H9": {"Vzz_1e21_V_per_m2": 2.93, "asymmetry": 0.09, "isotope": "2H", "quadrupole_coupling_size_MHz": 0.203, "highest_NQR_line_MHz": 0.157}, "H10": {"Vzz_1e21_V_per_m2": 2.84, "asymmetry": 0.05, "isotope": "2H", "quadrupole_coupling_size_MHz": 0.196, "highest_NQR_line_MHz": 0.15}, "H11": {"Vzz_1e21_V_per_m2": 2.88, "asymmetry": 0.07, "isotope": "2H", "quadrupole_coupling_size_MHz": 0.199, "highest_NQR_line_MHz": 0.153}, "H12": {"Vzz_1e21_V_per_m2": 2.83, "asymmetry": 0.18, "isotope": "2H", "quadrupole_coupling_size_MHz": 0.195, "highest_NQR_line_MHz": 0.155}, "H13": {"Vzz_1e21_V_per_m2": 2.89, "asymmetry": 0.06, "isotope": "2H", "quadrupole_coupling_size_MHz": 0.199, "highest_NQR_line_MHz": 0.153}, "Pd": {"Vzz_1e21_V_per_m2": null}, "C1": {"Vzz_1e21_V_per_m2": 3.12, "asymmetry": 0.06}, "C2": {"Vzz_1e21_V_per_m2": 4.04, "asymmetry": 0.03}, "C3": {"Vzz_1e21_V_per_m2": -2.34, "asymmetry": 0.88}, "C4": {"Vzz_1e21_V_per_m2": -3.13, "asymmetry": 1.0}, "C5": {"Vzz_1e21_V_per_m2": 3.2, "asymmetry": 0.88}, "C6": {"Vzz_1e21_V_per_m2": 2.96, "asymmetry": 0.21}, "C7": {"Vzz_1e21_V_per_m2": -2.14, "asymmetry": 0.95}, "C8": {"Vzz_1e21_V_per_m2": 3.35, "asymmetry": 0.2}, "C9": {"Vzz_1e21_V_per_m2": 2.27, "asymmetry": 0.14}, "C10": {"Vzz_1e21_V_per_m2": 3.11, "asymmetry": 0.06}, "C11": {"Vzz_1e21_V_per_m2": 3.12, "asymmetry": 0.17}, "C12": {"Vzz_1e21_V_per_m2": 5.12, "asymmetry": 0.25}, "C13": {"Vzz_1e21_V_per_m2": 1.19, "asymmetry": 0.95}, "C14": {"Vzz_1e21_V_per_m2": 4.17, "asymmetry": 0.06}, "C15": {"Vzz_1e21_V_per_m2": 3.65, "asymmetry": 0.05}, "C16": {"Vzz_1e21_V_per_m2": -3.56, "asymmetry": 0.34}, "C17": {"Vzz_1e21_V_per_m2": 2.14, "asymmetry": 0.34}, "O1": {"Vzz_1e21_V_per_m2": 13.5, "asymmetry": 0.57, "isotope": "17O", "quadrupole_coupling_size_MHz": 8.35, "highest_NQR_line_MHz": 2.37}, "O2": {"Vzz_1e21_V_per_m2": -11.9, "asymmetry": 0.13, "isotope": "17O", "quadrupole_coupling_size_MHz": 7.39, "highest_NQR_line_MHz": 2.21}, "I": {"Vzz_1e21_V_per_m2": 49.8, "asymmetry": 0.12, "Vzz_axis": "towards a neighbouring Pd", "isotope": "127I", "quadrupole_coupling_size_MHz": 829, "highest_NQR_line_MHz": 248}}}, "structure": {"cell": {"a": 8.476, "b": 9.095, "c": 10.897, "alpha": 74.67, "beta": 92.79, "gamma": 77.47}, "sites": [["N", "2i", 0.0459, 0.0164, 0.2217], ["N", "2i", 0.0703, 0.813, 0.6227], ["H", "2i", 0.0549, 0.6369, 0.5402], ["H", "2i", 0.1218, 0.3311, 0.8216], ["H", "2i", 0.1189, 0.7369, 0.0696], ["H", "2i", 0.1221, 0.442, 0.0779], ["H", "2i", 0.14, 0.6476, 0.8799], ["H", "2i", 0.2186, 0.9592, 0.1034], ["H", "2i", 0.2503, 0.1694, 0.6871], ["H", "2i", 0.2909, 0.6662, 0.4165], ["H", "2i", 0.3468, 1.032, 0.5825], ["H", "2i", 0.3785, 0.6027, 0.7574], ["H", "2i", 0.4112, 0.6444, 0.1724], ["H", "2i", 0.4349, 0.9382, 0.8919], ["H", "2i", 0.4349, 0.8733, 0.4343], ["Pd", "2i", 0.1431, 0.1845, 0.2767], ["C", "2i", 0.0575, 0.804, 0.1294], ["C", "2i", 0.0755, 0.2326, 0.8109], ["C", "2i", 0.0848, 0.0175, 0.7201], ["C", "2i", 0.1143, 0.9291, 0.1479], ["C", "2i", 0.123, 0.7232, 0.5468], ["C", "2i", 0.1477, 0.1417, 0.7357], ["C", "2i", 0.1508, 0.9217, 0.6367], ["C", "2i", 0.2226, 0.4243, 0.0211], ["C", "2i", 0.2335, 0.5389, 0.9119], ["C", "2i", 0.2546, 0.7401, 0.4784], ["C", "2i", 0.2844, 0.9441, 0.5713], ["C", "2i", 0.3326, 0.1617, 0.1813], ["C", "2i", 0.3418, 0.2828, 0.0637], ["C", "2i", 0.3353, 0.8539, 0.4896], ["C", "2i", 0.3662, 0.5131, 0.8422], ["C", "2i", 0.4752, 0.2586, 0.9918], ["C", "2i", 0.485, 0.3744, 0.8808], ["O", "2i", 0.4046, 0.8723, 0.9715], ["O", "2i", 0.4418, 0.0394, 0.218], ["I", "2i", 0.2587, 0.3794, 0.3712]], "relaxed_in": "r²SCAN+rVV10", "starting_structure": "a measured one from the Crystallography Open Database"}, "ground_state": {"method": "r²SCAN+rVV10", "program": "dft", "energy_above_hull_meV_per_atom": 220, "magnetic_order": "none"}, "notes_on_the_results": {"notes": ["In 10²¹ V/m², Vzz comes out as +2.05 (asymmetry 0.21) at Pd. That isn't given as a value, since it's what is left of large parts that cancel, on which our codes have disagreed.", "By Löwdin's projections, I's p orbital along the axis of Vzz holds 1.59 electrons, and the two across it 1.94 each on average. These counts move charge from anions to cations, so they compare only between sites with like neighbours, and to about 0.03 electron. In our tests such counts followed large changes of a gradient, but not always those of about 10%.", "Where the asymmetry is near 1, Vzz's sign and axis say little."]}, "run_times": {"this_property": ["r²SCAN+rVV10 single point with electric field gradients (72 atoms, 60 k-points): 36 s on 16 vCPUs (Intel Xeon).", "r²SCAN+rVV10 single point (72 atoms, 60 k-points): 63 s on 16 vCPUs (Intel Xeon).", "Together these used 26 vCPU-minutes."]}}